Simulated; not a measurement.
{"film": "amorphous In–Sn–Zn oxide (In:Sn:Zn = 4:1:1)", "defect": "one added H", "series": "Added H atoms in amorphous In–Sn–Zn oxide (In:Sn:Zn = 4:1:1), from site to site", "method": "Plane-wave PAW DFT in our DFT code, at the one k-point (¼, ¼, ¼) and at the film's own fixed lattice. r²SCAN found the structures, with the middle of a smooth cutoff at 330 eV in the searches and then at 540 eV. HSE06, DD-PBE0 and HISS are single points at those structures, at 510 eV. DD-PBE0 has 1/ε∞ = 0.248 of exact exchange, by the film's calculated ε∞, and HISS is a double range-separated hybrid. An even number of electrons was relaxed without spin, and then tested for a lower magnetic state in r²SCAN, but in the hybrids only at saddles with a narrow gap. \"HSE06, relaxed\" is no single point, but has each structure converged again in HSE06. At each charge DFT relaxed starting structures about the site, and for a full shell that stayed there a learned potential proposed more. The lowest form at the site was taken, which needn't be the lowest in the cell. Where hops were searched, it then settled, step by step, into any lower minimum that it reaches with its electrons kept, either over less than 0.2 eV or, if that minimum is no hop away, by a way no higher than its lowest hop. Values are for the settled form unless they say otherwise. H was searched throughout one sphere, of radius 3.5 Å about an O, so its forms lie at different places. At +1 it's a hydroxyl. At −1 it was searched as H⁻ on metal, and separately as a hydroxyl beside two electrons that metals trap within 4.2 Å of the H, and a level takes the lower of those in each method unless it says otherwise. That second search mostly began by drawing two metals together as the O between them made way, or by making room for a lone pair on any Sn, Sb or Ge. It had no learned potential, hops or settling, so how fast its form arises is unknown, and charge 0 wasn't started from it. A hop moves an O or H by over 1.5 Å to another site, or changes what an H is bonded to. It keeps any trapped electrons at every minimum and saddle on its way, and in r²SCAN has a barrier back of at least 0.15 eV. Its barrier is r²SCAN's highest saddle over the start, with no zero-point energy or correction for images. Where it has several, those within 0.1 eV of that one were tested too, and some lower ones, as where its prefactor is large. Its rate adds the waiting time over any of them that lengthens the wait by a quarter or more in some method. An untested one may still be the slowest. A rate is along that one way, and counts no time in any minimum but the start. A hop's end may fall further. A single hop may be undone, so these aren't the activation energies of diffusion. Climbing-image nudged elastic bands (NEBs) ran towards the likeliest neighbouring minima. A saddle was sought at each hump, and any that converged was relaxed down both sides, until saddles, or NEBs with no hump, joined the two ends, or a few rounds had run. The lowest hops found are given, with each sort of end in turn. Rates are from harmonic transition-state theory with quantum modes and no thermal expansion, times Skodje and Truhlar's tunnelling factor for a parabolic barrier. A prefactor is one saddle's rate divided by exp(−barrier/kT), so it includes the zero-point energy, which the barrier leaves out. Every method's rate has r²SCAN's prefactor, in which any other mode within 15 cm⁻¹ of zero counts as 15. The modes are the whole cell's, at the lower cutoff. Structures and charges are r²SCAN's. A metal counts as bonded to O and to H within 2.65 and 2.45 Å for In, 2.6 and 2.35 Å for Sn and 2.5 and 2.25 Å for Zn. A bond to O is broken or made if it passes that by 0.15 Å on both sides. Coordinates are in Å from the O, the vacant site, the H or the middle of two H.", "film's_making": "The film is modelled by 6 cubic and periodic cells of 150 atoms, with no surface and no hydrogen of their own. They're fully oxidised (In at +3, Sn at +4, Zn at +2), so no cation dopes them, and they have no carriers. A learned potential cooled each from a melt, at 30 K/ps from 1,900 to 700 K, at no pressure. Its cations began mixed at random, and cells so small can't show whether they would separate. r²SCAN relaxed the cells to zero pressure, though a cube keeps a shear stress, mostly of 1 to 2 GPa, and aged them: it put a vacancy (neutral, and +2) or a proton at each O, or a hydride beside each metal atom, relaxed, undid that and relaxed again, and kept forms that were over 0.04 eV lower with no O–O or metal–metal bond. A wider search can still find lower ones. A sputtered or ALD film isn't made so, and its structure may differ.", "known_errors": "A random sample of defects was repeated, across some tens of amorphous oxides of In or Sn with various other cations. At the same structures, 55 r²SCAN barriers differed in VASP by 0.04 eV (root mean square; 5% of their mean). Against the RPA at the same structures, 227 barriers differed by 14% of their mean in r²SCAN, 8% in HSE06, 7% in DD-PBE0 and 18% in HISS (root mean squares). On average r²SCAN's were 7% lower, and HISS's 7% higher. The following tests are of the same methods in amorphous In–Ga–Zn oxides, and not in this film. At 34 sites r²SCAN's search was repeated with twice the effort and another seed. Of their 50 lowest barriers, 37 stayed within 0.05 eV. The rest moved by a median of 24%, and three several-fold, mostly as the defect began in another form. At the full cutoff and with opposite finite differences, 12 hops' r²SCAN prefactors moved by 0.08 of a decade (root mean square; 20%), but the harmonic approximation itself wasn't tested. Converged again in cells eight times as large, in r²SCAN at the lower cutoff, 61 barriers moved by 0.10 eV (root mean square; 12% of their mean), and most where the defect rearranges the film widely. Nine more had saddles whose filled level lay over r²SCAN's conduction edge or within 0.3 eV of it, and at least four of those ionised. Even with their electrons kept at the defect, the nine fell by 25% on average (17% in HSE06 at those structures), and two by over 75%. ", "lab_check": "Nothing that this method gives for defects in this film has been checked against measurements. Against six measured amorphous oxides with Sn or Mg, HSE06's gaps were on average 31% too narrow, and HISS's and DD-PBE0's 12 and 15% off (root mean squares). What follows is of the same method in oxides of In, Ga and Zn alone. We found no measurement of single hops in a film, or of H⁻'s, so only H⁺'s long-range diffusion was tested. For H⁺ in crystalline In₂O₃, HSE06's diffusivity at 450 °C was 6 times the measured one, within our bar of 30 times, but its activation energy was 44% (0.21 eV) too high, which misses our bar of 25%. In amorphous InGaZnO₄, HSE06's diffusivity (a geometric mean of eight cells) was off from four measured ones by a factor of 12 (from the logarithms' root mean square), within the bar of 30, being about 12 times too low at 100 °C and 19 times too high at 400. Its activation energy was 54% (0.44 eV) over the slope through those four, which misses the bar of 25%, and the other methods' were 46 to 68% over. The search was widened after the first comparison, in which HSE06 had a factor of 14 and 61%. The four are from one study, by way of a later paper's figure, of films rich in H whose ratio we took to be 1:1:1, and don't lie on one line: deuterium's slope up to 200 °C is 0.89 eV, and H's from 300 °C is 1.29. In crystalline ZnO, where we set no bar as measured slopes disagree, HSE06's diffusivity at 300 °C was about 85 times two measured ones, which traps may lower. Models of films' anneals and transistors' drift that were built on like calculations have missed their tests against measurements.", "cell": {"atoms": "In40 Sn10 Zn10 O90", "side_Å": 12.47, "film's_density_g/cm³": 6.72}, "site": "cell 2, site 126, an O that was chosen at random, apart from its cell's others", "charges": [{"charge": "+1", "start": {"hydrogen_is": "a hydroxyl", "hydrogen": [{"nearest_O_Å": 1.012, "next_O_Å": 1.57, "between_those_O_Å": 2.57, "nearest_O's_metals": "In at 2.10 Å (5 O), In at 2.19 Å (6 O), In at 2.29 Å (6 O)", "Bader_charge_e": 0.63}]}, "search": "31 relaxations at neighbouring places, 51 NEBs and 56 saddles", "hops": [{"hop": "the proton moves to another O", "saddles_on_the_way": 1, "H_moves_Å": [1.74], "film's_change": {"furthest_move": "Zn by 0.71 Å", "move_over_0.5_Å": "1 Zn and 2 O", "bonds_broken": "1 In–O and 1 Zn–O", "bonds_made": "1 In–O and 1 Zn–O"}, "saddle": {"its_unstable_mode_moves_most": "H", "hydrogen": [{"nearest_O_Å": 1.178, "next_O_Å": 1.26, "between_those_O_Å": 2.4, "nearest_O's_metals": "In at 2.13 Å (4 O), Sn at 2.18 Å (6 O), Zn at 2.24 Å (4 O)", "Bader_charge_e": 0.61}], "atoms_within_3.5_Å_of_the_moving_H_xyz": "H 0.00 0.00 0.00; O 0.94 0.28 0.66; O -0.68 -0.55 -0.91; Zn 0.33 -1.75 1.36; In 2.03 -0.19 -1.11; In -1.35 1.26 -1.73; O -1.90 1.79 0.22; Zn -2.32 -1.66 -0.32; O -1.56 -1.99 1.45; O 1.15 -2.76 -0.14; Sn 1.91 2.16 1.21; O 1.17 3.03 -0.47; In -0.46 -1.75 -2.86; O 1.54 -1.22 -2.84; Sn -1.64 2.22 2.11; O -1.36 0.33 3.21", "imaginary_wavenumber_cm⁻¹": 929}, "end": {"hydrogen_is": "a hydroxyl", "hydrogen": [{"nearest_O_Å": 0.981, "next_O_Å": 1.99, "between_those_O_Å": 2.95, "nearest_O's_metals": "Sn at 2.16 Å (6 O), In at 2.20 Å (6 O), Zn at 2.37 Å (5 O)", "Bader_charge_e": 0.6}]}, "end_over_the_start_eV": {"r²SCAN": -0.07, "HSE06": -0.08, "DD-PBE0": -0.09, "HISS": -0.13, "HSE06, relaxed": -0.09}, "barrier_eV": {"HSE06": 0.41, "DD-PBE0": 0.42, "HISS": 0.41, "HSE06, relaxed": 0.4}, "barrier's_range_across_methods": {"eV": 0.06, "percent_of_their_mean": 15}, "repeats": [{"method": "Exact exchange with RPA correlation in our DFT code, on r²SCAN's orbitals, with a screening cutoff of 200 eV and at the same k-point and structures. The program warns of so coarse a mesh, but in one InGaZnO₄ cell a 2×2×2 one moved a level and two barriers by under 0.01 eV (about 1% of a barrier).", "barrier_eV": 0.46}], "zero-point_change_eV": -0.1, "rates": {"100 °C": {"prefactor_THz": 450.0, "log10_of_the_rate_per_second": {"r²SCAN": 8.5, "HSE06": 9.1, "DD-PBE0": 9.0, "HISS": 9.1, "HSE06, relaxed": 9.3}, "range_in_decades": 0.8, "H's_rate_over_D's": 3.8}, "250 °C": {"prefactor_THz": 170.0, "log10_of_the_rate_per_second": {"r²SCAN": 9.8, "HSE06": 10.2, "DD-PBE0": 10.2, "HISS": 10.2, "HSE06, relaxed": 10.4}, "range_in_decades": 0.6, "H's_rate_over_D's": 2.6}, "400 °C": {"prefactor_THz": 100.0, "log10_of_the_rate_per_second": {"r²SCAN": 10.6, "HSE06": 10.9, "DD-PBE0": 10.9, "HISS": 10.9, "HSE06, relaxed": 11.1}, "range_in_decades": 0.5, "H's_rate_over_D's": 2.1}}}, {"hop": "the proton moves to another O", "saddles_on_the_way": 2, "H_moves_Å": [1.8], "film's_change": {"furthest_move": "O by 0.69 Å", "move_over_0.5_Å": "2 O and 1 Zn", "bonds_broken": "2 In–O and 1 Zn–O", "bonds_made": "1 In–O and 1 Zn–O"}, "saddle": {"its_unstable_mode_moves_most": "H", "hydrogen": [{"nearest_O_Å": 1.177, "next_O_Å": 1.29, "between_those_O_Å": 2.46, "nearest_O's_metals": "Sn at 2.00 Å (6 O), In at 2.15 Å (5 O), In at 2.61 Å (6 O)", "Bader_charge_e": 0.61}], "atoms_within_3.5_Å_of_the_moving_H_xyz": "H 0.00 0.00 0.00; O -0.11 1.13 -0.30; O -0.10 -1.23 0.37; O 1.17 -0.72 -1.85; Zn -1.11 -1.72 -1.21; Zn 1.75 -1.64 0.59; Sn -0.10 2.04 1.49; In -1.64 -0.93 1.78; In 0.30 1.07 -2.40; O 0.06 0.22 2.65; O -2.08 1.33 1.41; O 2.88 0.04 0.34; O -2.69 -1.15 -0.06; O -1.79 0.39 -2.36; In -2.70 1.14 -0.63", "imaginary_wavenumber_cm⁻¹": 676}, "end": {"hydrogen_is": "a hydroxyl", "hydrogen": [{"nearest_O_Å": 1.027, "next_O_Å": 1.56, "between_those_O_Å": 2.58, "nearest_O's_metals": "Sn at 2.02 Å (6 O), In at 2.17 Å (5 O)", "Bader_charge_e": 0.63}]}, "end_over_the_start_eV": {"r²SCAN": 0.06, "HSE06": 0.0, "DD-PBE0": 0.01, "HISS": -0.04, "HSE06, relaxed": 0.0}, "barrier_eV": {"HSE06": 0.49, "DD-PBE0": 0.5, "HISS": 0.58, "HSE06, relaxed": 0.49}, "barrier's_range_across_methods": {"eV": 0.12, "percent_of_their_mean": 23}, "zero-point_change_eV": -0.11, "rates": {"100 °C": {"prefactor_THz": 640.0, "log10_of_the_rate_per_second": {"r²SCAN": 8.5, "HSE06": 8.2, "DD-PBE0": 8.1, "HISS": 7.0, "HSE06, relaxed": 8.2}, "range_in_decades": 1.6, "H's_rate_over_D's": 3.1}, "250 °C": {"prefactor_THz": 260.0, "log10_of_the_rate_per_second": {"r²SCAN": 9.9, "HSE06": 9.7, "DD-PBE0": 9.6, "HISS": 8.8, "HSE06, relaxed": 9.7}, "range_in_decades": 1.1, "H's_rate_over_D's": 2.2}, "400 °C": {"prefactor_THz": 160.0, "log10_of_the_rate_per_second": {"r²SCAN": 10.7, "HSE06": 10.5, "DD-PBE0": 10.5, "HISS": 9.9, "HSE06, relaxed": 10.6}, "range_in_decades": 0.9, "H's_rate_over_D's": 1.9}}}, {"hop": "the proton moves to another O", "saddles_on_the_way": 2, "at_the_highest": "H turns on its O", "H_moves_Å": [1.96], "film's_change": {"furthest_move": "Zn by 0.97 Å", "move_over_0.5_Å": "2 Zn and 1 O", "bonds_broken": "1 In–O and 2 Zn–O", "bonds_made": "1 In–O and 2 Zn–O"}, "saddle": {"its_unstable_mode_moves_most": "H", "hydrogen": [{"nearest_O_Å": 0.98, "next_O_Å": 1.89, "between_those_O_Å": 2.65, "nearest_O's_metals": "In at 2.22 Å (5 O), In at 2.24 Å (6 O), In at 2.26 Å (5 O)", "Bader_charge_e": 0.6}], "atoms_within_3.5_Å_of_the_moving_H_xyz": "H 0.00 0.00 0.00; O -0.15 0.73 -0.64; O 1.38 -1.28 0.21; Zn 0.19 0.58 2.15; O -1.38 -0.42 1.74; Zn -2.40 -0.44 0.08; In 2.06 1.22 -0.62; In -0.21 -0.37 -2.59; O 1.51 1.74 1.39; O -2.02 -1.11 -1.65; In -1.12 2.62 -1.24; O 1.80 0.29 -2.53; O -1.29 -2.95 0.70; Sn 0.70 -3.19 0.51; O -1.62 3.00 0.71", "imaginary_wavenumber_cm⁻¹": 135}, "end": {"hydrogen_is": "a hydroxyl", "hydrogen": [{"nearest_O_Å": 0.985, "next_O_Å": 1.75, "between_those_O_Å": 2.69, "nearest_O's_metals": "Sn at 2.07 Å (6 O), Sn at 2.21 Å (6 O)", "Bader_charge_e": 0.61}]}, "end_over_the_start_eV": {"r²SCAN": 0.2, "HSE06": 0.16, "DD-PBE0": 0.16, "HISS": 0.08, "HSE06, relaxed": 0.15}, "barrier_eV": {"HSE06": 0.42, "DD-PBE0": 0.42, "HISS": 0.33, "HSE06, relaxed": 0.42}, "barrier's_range_across_methods": {"eV": 0.15, "percent_of_their_mean": 37}, "zero-point_change_eV": 0.0, "other_saddles_that_slow_it": [{"over_r²SCAN's_highest_eV": {"r²SCAN": 0.0, "HSE06": 0.03, "DD-PBE0": 0.04, "HISS": 0.1}, "imaginary_wavenumber_cm⁻¹": 652, "zero-point_change_eV": -0.12, "prefactor_THz": {"100 °C": 830.0, "250 °C": 380.0, "400 °C": 250.0}}], "rates": {"100 °C": {"prefactor_THz": 14.0, "log10_of_the_rate_per_second": {"r²SCAN": 6.7, "HSE06": 7.4, "DD-PBE0": 7.4, "HISS": 8.6, "HSE06, relaxed": 7.5}, "range_in_decades": 1.9, "H's_rate_over_D's": 1.1}, "250 °C": {"prefactor_THz": 16.0, "log10_of_the_rate_per_second": {"r²SCAN": 8.6, "HSE06": 9.1, "DD-PBE0": 9.1, "HISS": 9.9, "HSE06, relaxed": 9.1}, "range_in_decades": 1.3, "H's_rate_over_D's": 1.1}, "400 °C": {"prefactor_THz": 18.0, "log10_of_the_rate_per_second": {"r²SCAN": 9.7, "HSE06": 10.0, "DD-PBE0": 10.0, "HISS": 10.7, "HSE06, relaxed": 10.1}, "range_in_decades": 1.0, "H's_rate_over_D's": 1.1}}, "notes": ["Its rates, and H's over D's (in r²SCAN), count the other saddle given too, while the barrier and the prefactor beside them are those of r²SCAN's highest alone. A height over it is from single points at both saddles, as the search left them, with spin tested only at a narrow gap. Relaxed HSE06 takes HSE06's."]}], "notes": ["It also shifts to and from a neighbouring place, over less than 0.2 eV and with too low a barrier back to count as a hop."]}, {"charge": "−1", "start": {"hydrogen_is": "H on metal", "hydrogen": [{"nearest_O_Å": 2.751, "its_metals": "In at 1.90 Å (5 O), In at 1.92 Å (4 O)", "Bader_charge_e": -0.45}]}, "search": "41 relaxations at neighbouring places, 25 NEBs and 33 saddles", "ionising": "It can give electrons to the conduction band, as it becomes a hydroxyl. In r²SCAN the lowest such way found has its top 1.30 eV over the start. That is only an upper bound, and has no rate, since the band lies well over its true edge at this k-point.", "hops": [{"hop": "H moves among the metals", "saddles_on_the_way": 6, "at_the_highest": "a rearrangement on the way", "H_moves_Å": [3.09], "film's_change": {"furthest_move": "O by 2.03 Å", "move_over_0.5_Å": "7 O, 3 Zn and 3 In", "bonds_broken": "10 In–O and 2 Zn–O", "bonds_made": "8 In–O and 2 Zn–O"}, "saddle": {"its_unstable_mode_moves_most": "H", "hydrogen": [{"nearest_O_Å": 2.712, "its_metals": "In at 2.27 Å (5 O), In at 2.40 Å (5 O)"}], "imaginary_wavenumber_cm⁻¹": 267}, "end": {"hydrogen_is": "H on metal", "hydrogen": [{"nearest_O_Å": 2.45, "its_metals": "In at 1.95 Å (5 O), In at 2.11 Å (5 O)", "Bader_charge_e": -0.49}]}, "end_over_the_start_eV": {"r²SCAN": 0.3, "HSE06": 0.27, "DD-PBE0": 0.27, "HISS": 0.33, "HSE06, relaxed": 0.28}, "barrier's_range_across_methods": {"eV": 0.18, "percent_of_their_mean": 33}, "repeats": [{"method": "Exact exchange with RPA correlation in our DFT code, on r²SCAN's orbitals, with a screening cutoff of 200 eV and at the same k-point and structures. The program warns of so coarse a mesh, but in one InGaZnO₄ cell a 2×2×2 one moved a level and two barriers by under 0.01 eV (about 1% of a barrier).", "barrier_eV": 0.48}], "zero-point_change_eV": -0.09, "other_saddles_that_slow_it": [{"over_r²SCAN's_highest_eV": {"r²SCAN": -0.09, "HSE06": -0.13, "DD-PBE0": -0.13, "HISS": -0.19}, "imaginary_wavenumber_cm⁻¹": 55, "zero-point_change_eV": -0.03, "prefactor_THz": {"100 °C": 38.0, "250 °C": 33.0, "400 °C": 31.0}}, {"over_r²SCAN's_highest_eV": {"r²SCAN": -0.15, "HSE06": -0.12, "DD-PBE0": -0.12, "HISS": -0.13}, "imaginary_wavenumber_cm⁻¹": 89, "zero-point_change_eV": -0.05, "prefactor_THz": {"100 °C": 110.0, "250 °C": 87.0, "400 °C": 80.0}}], "rates": {"100 °C": {"prefactor_THz": 950.0, "log10_of_the_rate_per_second": {"r²SCAN": 7.8, "HSE06": 7.7, "DD-PBE0": 7.7, "HISS": 5.7, "HSE06, relaxed": 7.6}, "range_in_decades": 2.2, "H's_rate_over_D's": 1.4}, "250 °C": {"prefactor_THz": 580.0, "log10_of_the_rate_per_second": {"r²SCAN": 9.4, "HSE06": 9.3, "DD-PBE0": 9.3, "HISS": 8.0, "HSE06, relaxed": 9.3}, "range_in_decades": 1.4, "H's_rate_over_D's": 1.2}, "400 °C": {"prefactor_THz": 460.0, "log10_of_the_rate_per_second": {"r²SCAN": 10.3, "HSE06": 10.2, "DD-PBE0": 10.2, "HISS": 9.2, "HSE06, relaxed": 10.2}, "range_in_decades": 1.1, "H's_rate_over_D's": 1.1}}, "notes": ["Its rates, and H's over D's (in r²SCAN), count the other saddles given too, while the barrier and the prefactor beside them are those of r²SCAN's highest alone. A height over it is from single points at both saddles, as the search left them, with spin tested only at a narrow gap. Relaxed HSE06 takes HSE06's."]}, {"hop": "from H on metal to a hydroxyl", "saddles_on_the_way": 2, "H_moves_Å": [1.93], "film's_change": {"furthest_move": "O by 1.29 Å", "move_over_0.5_Å": "9 O, 4 In and 3 Zn", "bonds_broken": "10 In–O and 5 Zn–O", "bonds_made": "6 In–O and 3 Zn–O"}, "saddle": {"its_unstable_mode_moves_most": "H", "hydrogen": [{"nearest_O_Å": 1.482, "its_metals": "In at 1.87 Å (4 O), In at 2.23 Å (4 O)", "Bader_charge_e": -0.08}], "atoms_within_3.5_Å_of_the_moving_H_xyz": "H 0.00 0.00 0.00; O 0.33 1.24 -0.74; In 0.42 -1.60 0.86; In -0.50 1.92 1.02; O 2.17 -1.25 -0.52; Zn 2.32 1.58 -0.51; In 1.10 -1.00 -2.46; O -1.73 -2.38 0.70; O 0.61 1.65 2.70; O -3.03 -0.51 -1.45; O -0.07 -2.75 -2.02; O 2.42 0.81 -2.32; In -2.11 -2.35 -1.44; O 1.82 -1.59 2.51", "imaginary_wavenumber_cm⁻¹": 998}, "end": {"hydrogen_is": "a hydroxyl", "hydrogen": [{"nearest_O_Å": 0.992, "next_O_Å": 1.79, "between_those_O_Å": 2.77, "nearest_O's_metals": "In at 2.12 Å (4 O), Zn at 2.27 Å (4 O), In at 2.32 Å (6 O)", "Bader_charge_e": 0.6}], "trapped_electrons": {"of_the_highest_filled_level": "In with 4 O has 23% (and gains 0.69 e), In with 4 O has 11% (and gains 0.24 e)", "closest_of_those_metals": "In–In at 3.24 Å, against 3.69 in the perfect film"}}, "end_over_the_start_eV": {"r²SCAN": -0.23, "HSE06": -0.27, "DD-PBE0": -0.25, "HISS": 0.0, "HSE06, relaxed": -0.28}, "barrier_eV": {"HSE06": 1.12, "DD-PBE0": 1.13, "HISS": 1.39, "HSE06, relaxed": 1.1}, "barrier's_range_across_methods": {"eV": 0.31, "percent_of_their_mean": 27}, "zero-point_change_eV": -0.09, "rates": {"100 °C": {"prefactor_THz": 4200.0, "log10_of_the_rate_per_second": {"HSE06": 0.5, "DD-PBE0": 0.4, "HISS": -3.1, "HSE06, relaxed": 0.7}, "range_in_decades": 3.8, "H's_rate_over_D's": 2.5}, "250 °C": {"prefactor_THz": 1900.0, "log10_of_the_rate_per_second": {"HSE06": 4.5, "DD-PBE0": 4.4, "HISS": 1.9, "HSE06, relaxed": 4.7}, "range_in_decades": 2.7, "H's_rate_over_D's": 1.8}, "400 °C": {"prefactor_THz": 1400.0, "log10_of_the_rate_per_second": {"HSE06": 6.8, "DD-PBE0": 6.7, "HISS": 4.8, "HSE06, relaxed": 6.9}, "range_in_decades": 2.1, "H's_rate_over_D's": 1.6}}, "notes": ["At the saddle, in r²SCAN, the highest filled level lies over the conduction edge or within 0.3 eV of it, so in a larger cell the band may take its electrons.", "At the end, in r²SCAN, HSE06 and relaxed HSE06, the highest filled level lies over the conduction edge or within 0.3 eV of it, so in a larger cell the band may take its electrons.", "Its prefactor is unusually large, as the modes are much softer at the saddle. The harmonic rate may be too high, or another of its saddles may limit it."]}]}], "note_on_the_runs": "A run of rough relaxations has up to four, with the time of all and the steps of the longest.", "run_times": ["rough r²SCAN relaxations of a search, in our DFT code, 19 runs (151 atoms): 387 to 1,183 s each on 4 vCPUs (AMD EPYC, AMD EPYC 9755, Intel Xeon).", "rough r²SCAN bands, with their saddles and descents, in our DFT code, 76 runs (151 atoms): 177 to 13,054 s each on 4 vCPUs (AMD EPYC, AMD EPYC 9755, Intel Xeon).", "r²SCAN saddle search and single point, in our DFT code, 6 runs (151 atoms): 165 to 389 s each on 8 vCPUs (AMD EPYC, Intel Xeon).", "single points in HSE06, DD-PBE0, HISS, with the search for lower states, in our DFT code, 10 runs (151 atoms): 36 to 93 s each on one H100.", "HSE06 saddle search and single point, in our DFT code, 5 runs (151 atoms): 28 to 40 s each on one H100.", "r²SCAN relaxation and single point, in our DFT code, 5 runs (151 atoms): 152 to 345 s each on 8 vCPUs (AMD EPYC, Intel Xeon).", "HSE06 relaxation and single point, in our DFT code, 5 runs (151 atoms): 21 to 31 s each on one H100.", "the whole cell's rough r²SCAN force constants, by finite differences, in our DFT code, 11 runs (151 atoms): 138 to 213 s each on one H100.", "single point with r²SCAN, then the RPA, in our DFT code, 4 runs (151 atoms): 75 to 77 s each on one H100.", "single points in r²SCAN, HSE06, DD-PBE0, HISS, with the search for lower states, in our DFT code, 6 runs (151 atoms): 40 to 63 s each on one H100."]}